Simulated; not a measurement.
{"material": "amorphous Zr₉₃La₇ oxide", "nominal_atomic_percent": {"La": 2.36, "O": 66.27, "Zr": 31.37}, "how_its_cells_were_made": "The learned potential PET-MAD-S 1.6 cooled 6 melts of about 100 atoms (starting temperature 3600 to 4200 K) at 79 to 92 K/ps, with its pressure corrected to DFT's, to 45% of their starting temperature, and then to 300 K in a few ps. VASP, in r²SCAN+rVV10 without spin, then relaxed each glass's atoms and volume at 0 K. Springs kept the hot anions from pairing. So fast a quench leaves more disorder than a real glass has, and the composition may really crystallise or unmix.", "cells": 6, "density": {"method": "The volume that VASP's r²SCAN+rVV10 gave after the learned potential's quench.", "known_error": "It was 4% from the measured density (root mean square) in 45 oxide glasses and dense films.", "g_per_cm3": 5.57}, "thermal_conductivity": {"method": "Calculated by the harmonic theory of Allen and Feldman, in r²SCAN+rVV10 without spin, by our plane-wave PAW DFT code. That relaxed each cell's atoms again at its volume, to 0.003 eV/Å, and found its force constants by perturbation theory, at 500 eV and Γ. They were interpolated to 4×4×4 wavevectors, with the long-ranged forces of the Born charges. A mode's diffusivity sums its couplings to the others by the heat flux, and we gave that sum's delta function a Gaussian's standard deviation of 1.1 to 1.2 meV, which is four spacings of the lower half of the modes. The modes have Bose–Einstein statistics, and the structure is frozen at every temperature. Anharmonicity, the long free paths of sound waves, any electrons' heat and a film's interfaces are left out.", "known_error": "It usually reads low, and it failed its check on films. For about 55 bulk oxide glasses at room temperature, it gave a median 0.8 of the measured value, and 0.65 to 1.1 for eight in ten. About a quarter of those were measured as diffusivities, which we multiplied by our own heat capacities. For 19 oxide and nitride films the median was 0.8 too, but that range was 0.5 to 1.6, and it predicted the changes between one laboratory's films no better than assuming none. In–Zn and In–Ga–Zn oxides read 0.45 to 0.75, and no oxide of Hf or Zr could be checked. Other temperatures are nearly unchecked, and the cold values can be much lower still, as Si₃N₄'s was at 100 K.", "numerical_tests": "In tests on three to fourteen oxide cells each, other k-points, a higher cutoff or HSE06 moved the value at 300 K by under 2%. Twice the atoms moved Al₂O₃'s by 2%, and SiO₂'s by −1 ± 8%. VASP's force constants, with our own sum, agreed within 3% in two cells.", "at_300_k_w_per_m_k": 1.02, "its_standard_error_over_the_cells": 0.007, "by_cell_at_300_k_w_per_m_k": {"1": 1.02, "2": 1.05, "3": 1.01, "4": 1.02, "5": 1.01, "6": 1.02}, "thermal_diffusivity_at_300_k_mm2_per_s": 0.408, "by_temperature_w_per_m_k": {"100 K": 0.486, "150 K": 0.697, "200 K": 0.846, "250 K": 0.949, "300 K": 1.02, "400 K": 1.11, "500 K": 1.15, "600 K": 1.18}}, "minimum_thermal_conductivity": {"method": "Cahill and Pohl's formula, for comparison, with the speeds of sound from Voigt's averages of VASP's r²SCAN+rVV10 elastic constants. For those a learned potential proposed how the ions follow a strain.", "known_error": "For about 75 oxides and nitrides, the value at 300 K was a median 1.0 times the measured one, and 0.7 to 1.6 for eight in ten. Such cells' Young's moduli average about a fifth under the measured ones, so the speeds are probably a tenth low.", "longitudinal_and_transverse_speeds_km_per_s": [6.0, 3.08], "at_300_k_w_per_m_k": 1.1, "at_high_temperature_w_per_m_k": 1.2}, "thermodynamics": {"method": "Our harmonic sums over the same r²SCAN+rVV10 modes of our DFT code, at constant volume.", "known_error": "They weren't checked against measurements. They leave out anharmonicity, expansion, the glass transition and the configurational entropy.", "heat_capacity_j_per_g_k": {"100 K": 0.173, "150 K": 0.274, "200 K": 0.352, "250 K": 0.409, "300 K": 0.449, "400 K": 0.499, "500 K": 0.527, "600 K": 0.544}, "vibrational_entropy_at_300_k_j_per_k_and_mole_of_atoms": 19.0, "zero_point_energy_mev_per_atom": 67.1}, "vibrations": {"method": "Our sums over the same harmonic r²SCAN+rVV10 modes and Allen–Feldman diffusivities of our DFT code, with the cells pooled. A participation ratio is 1 where all atoms share a mode's energy equally.", "known_error": "They weren't checked against measurements. In four cells of various glasses, VASP's wavenumbers agreed within about 5 cm⁻¹ (root mean square). So small a cell describes the lowest band poorly, and overstates a localised mode's participation ratio.", "columns": ["per cent of the modes", "their mean diffusivity in mm²/s", "per cent of the conductivity at 300 K", "their mean participation ratio at Γ", "per cent of the infrared intensity at Γ, by the Born charges of every cell"], "by_wavenumber_per_cm": {"0 to 50": [0.9, 1.388, 4.1, 0.12, 0.1], "50 to 100": [5.4, 0.65, 11.2, 0.24, 0.8], "100 to 150": [8.9, 0.521, 14.4, 0.3, 1.7], "150 to 200": [9.1, 0.472, 13.0, 0.37, 4.3], "200 to 250": [9.3, 0.417, 11.3, 0.42, 7.4], "250 to 300": [9.1, 0.383, 9.7, 0.44, 11.8], "300 to 350": [8.7, 0.343, 7.9, 0.45, 17.6], "350 to 400": [8.1, 0.338, 6.8, 0.43, 16.8], "400 to 450": [8.2, 0.335, 6.3, 0.41, 13.1], "450 to 500": [7.6, 0.312, 5.0, 0.38, 9.5], "500 to 550": [6.8, 0.295, 3.9, 0.35, 7.1], "550 to 600": [5.1, 0.272, 2.5, 0.3, 3.9], "600 to 650": [2.8, 0.221, 1.0, 0.27, 2.0], "650 to 700": [3.7, 0.27, 1.4, 0.29, 1.2], "700 to 750": [3.5, 0.247, 1.1, 0.23, 1.4], "750 to 800": [2.0, 0.155, 0.4, 0.12, 0.8], "800 to 850": [0.5, 0.097, 0.1, 0.06, 0.5], "850 to 900": [0.1, 0.102, 0.0, null, 0.0]}}, "dielectric_response": {"method": "Perturbation theory in r²SCAN+rVV10 by our DFT code, on a shifted 2×2×2 mesh, with the ions' part from the harmonic modes at Γ. One soft mode can dominate that part in a cell, so these are medians over every cell.", "known_error": "These weren't themselves checked against measurements. In 356 oxide cells both constants were a median 2% above those of a method in VASP, whose static constant erred by about 25% against measured oxides. That one was 1.6 to 1.8 times too high for five of nine films with much La or Zr, and only 0.4 to 0.6 of the four highest measured constants, those of Nb₂O₅, SrTa₂O₆, LaLuO₃ and a bismuth borate.", "electronic_dielectric_constant": 4.7, "static_dielectric_constant": 23.7, "mean_born_charges_e": {"La": 4.38, "O": -2.6, "Zr": 5.16}}, "run_times": ["r²SCAN+rVV10 relaxation, perturbation theory with a field and Allen–Feldman sums in our DFT code, 6 runs (98 to 101 atoms): 559 to 747 s each on 16 vCPUs (AMD EPYC, Intel Xeon)."]}